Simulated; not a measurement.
{"formula": "BaMoO3", "space_group": "Cm", "property": "Bader charges", "method": {"name": "r²SCAN+U (U = 2.7 eV on Mo), with Bader's analysis of the density", "program": "our DFT code", "known_error": "In our tests on over 100 crystals, our DFT code's and VASP's mean charges of an element differed by 0.01 e in the median, and by about 0.3 e at most, in perchlorates, where our DFT code's match a calculation with all the electrons."}, "notes": ["Sites are numbered by element in the order of the structure's list, and are given only where an element's atoms differ by 0.05 e or more.", "A Bader charge is not an oxidation state: in a salt it's usually smaller, and in an alloy it also counts how the atoms share the space.", "Our own script averages the atoms' charges, and gives any maximum of the density on a bond between two like atoms of a non-metal or metalloid to those atoms.", "The remaining notes are on the crystal's structure and ground state.", "The gap in r²SCAN+U may be too narrow, but a U on Mo or W can also open a gap in a crystal that is really a metal.", "r²SCAN+U can choose the wrong magnetic order, or give one to a crystal that really has none.", "With a U, an order of the d orbitals can distort a crystal far more than it really does."], "caution": "The crystal's structure or ground state is in some doubt; see the notes after the results.", "structure": {"cell": {"a": 10.257, "b": 5.889, "c": 8.019, "beta": 115.58}, "sites": [["Ba", "2a", 0, 0, 0], ["Ba", "2a", 0.2111, 0, 0.6348], ["Ba", "2a", 0.429, 0, 0.2773], ["Mo", "2a", 0.592, 0, 0.7829], ["Mo", "2a", 0.7151, 0, 0.1356], ["Mo", "2a", 0.8324, 0, 0.4936], ["O", "2a", 0.4947, 0, 0.9573], ["O", "2a", 0.7038, 0, 0.6361], ["O", "2a", 0.9329, 0, 0.3142], ["O", "4b", 0.1905, 0.2698, 0.3091], ["O", "4b", 0.234, 0.2636, 0.9662], ["O", "4b", 0.4606, 0.2539, 0.6392]], "relaxed_in": "r²SCAN+U (U = 2.7 eV on Mo)", "starting_structure": "a calculated one from the Open Quantum Materials Database"}, "values": {"mean_charges_e": {"Ba": 1.63, "Mo": 2.22, "O": -1.28}, "charges_of_unlike_sites_e": {"Mo1": 2.27, "Mo2": 2.15, "Mo3": 2.25}, "mean_basin_volumes_Å3": {"Ba": 22.9, "Mo": 10.1, "O": 13.3}}, "ground_state": {"method": "r²SCAN+U", "program": "our DFT code", "energy_above_hull_meV_per_atom": 107, "magnetic_order": "antiferromagnetic"}, "notes_on_the_results": {"notes": ["The remaining notes are on the crystal's structure and ground state.", "The crystal's relaxation began in space group R-3m with 15 atoms in the primitive cell, and didn't keep that symmetry.", "The crystal lies 107 meV per atom above another structure of this formula, one built by analogy with a form of SrMoO₃, in space group P4/mmm.", "Another structure of this formula, one from the Materials Project in space group P4/mmm, lies 87 meV per atom below the crystal.", "A U works against bonds between atoms of Mo or W, and favours moments in their place: in our tests with r²SCAN, it removed the pairs of MoO₂'s measured structure, and took the real La₂Mo₂O₇ from 9 to 67 meV per atom above the hull. This crystal has such bonds, so its energy above the hull is probably too high. Here such atoms have moments and lie near enough to bond, so those moments, the structure and any gap may be false."]}, "run_times": {"this_property": ["Our DFT code, r²SCAN+U single point with Bader charges (30 atoms, 108 k-points, spin-polarised): 2.2 min on 16 vCPUs (AMD EPYC)."]}}